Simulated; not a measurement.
{"formula": "Na3Li3CoCl8", "space_group": "R-3m", "property": "magnetic ground state among collinear orders", "method": {"name": "r²SCAN+U (U = 2.3 eV on Co)", "program": "dft", "known_error": "On oxides and halides with a U in our tests, it told rightly whether a magnet has a net moment or is an antiferromagnet in 158 of 184, missed measured ordered moments by 0.3 μB on average, and gave an order to 10 of 11 that really have none. Its competing phases and elements may have used any of our builds. Put on one zero, their energies agreed within 0.13 meV per atom in nine of ten, but about one magnetic run in fifty ended in another state."}, "notes": ["The moments are spins alone, and a site's is that within a sphere whose radius is about 0.4 of its atom's shortest bond.", "A label such as Cl2 counts that element's sites, in the structure's order.", "In our tests on five chlorides and bromides, the gap in r²SCAN with a U was up to 1.5 eV too narrow."], "caution": "Some of these results are doubtful; see the notes after them.", "values": {"magnetic_order": "antiferromagnetic", "kind_of_order_is_decided_in_this_method": true, "net_moment_μB_per_formula_unit": 0.0, "site_moments_μB": {"Co": [2.69, -2.69], "Cl2": [0.03, -0.03]}, "list_of_orders": [{"order": "the ground state's order (spins opposed in 2/3 of the Co–Co pairs at 7.45 Å and 2/3 at 7.65 Å)", "energy_meV_per_magnetic_atom": -0.8}, {"order": "spins opposed in 2/3 of the Co–Co pairs at 7.45 Å and 1/3 at 7.65 Å", "energy_meV_per_magnetic_atom": -0.7}, {"order": "spins opposed in none of the Co–Co pairs at 7.45 Å and all at 7.65 Å", "energy_meV_per_magnetic_atom": -0.4}, {"order": "parallel spins", "energy_meV_per_magnetic_atom": 0}]}, "structure": {"cell": {"a": 7.454, "c": 18.971}, "sites": [["Na", "9d", 0.5, 0, 0.5], ["Li", "9e", 0.5, 0, 0], ["Co", "3a", 0, 0, 0], ["Cl", "6c", 0, 0, 0.2568], ["Cl", "18h", 0.1599, 0.8401, 0.0725]], "relaxed_in": "r²SCAN+U (U = 2.3 eV on Co)", "starting_structure": "a calculated one from the Alexandria database"}, "ground_state": {"method": "r²SCAN+U", "program": "dft", "energy_above_hull_meV_per_atom": 9}, "notes_on_the_results": {"notes": ["By their coarse meshes of k-points, the list's energies can be several meV off.", "Spins are opposed in 2/3 of the Co–Co pairs at 7.45 Å and in 2/3 at 7.65 Å. The spins form alternating (012) layers, 5.3 Å apart. With its spins parallel, the net moment is 3.00 μB per formula unit, which counts the spin outside the spheres too. The spins lie 7.5 Å or more apart and hardly couple, so they would be paramagnetic at all but the lowest temperatures.", "This is the lowest state found from five collinear starts. The list's distances and energies, per Co, are from rougher runs with fewer k-points, on the structure relaxed from parallel spins. With the full k-points, and relaxed only where that promised a gain, this state lies 0.8 meV per Co below parallel spins. Relaxing this order promised next to no gain, so its structure is the one to which the parallel start relaxed. The list leaves out the state without moments, which lies at +2536.", "The electrons with a U may settle in several states, and this is the lowest that a search found in this cell."]}}